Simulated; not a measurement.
{"formula": "La6In2Ga", "space_group": "P-62m", "property": "relaxed structure and formation energy", "method": {"name": "r²SCAN", "program": "dft", "known_error": "On alloys and other crystals with few anions or none in our tests, it missed measured formation enthalpies by 0.05 eV per atom and volumes by 1.5% on average. Its competing phases and elements may have used any of our builds. Put on one zero, their energies agreed within 0.13 meV per atom in nine of ten, but about one magnetic run in fifty ended in another state."}, "notes": ["The hull is built from a list of measured and predicted phases of these elements, in the same method. Most of those were relaxed by a learned potential and then loosely by DFT, which in a few left the potential's cell as it was.", "The states at the Fermi level are averaged over about 0.1 eV.", "A label such as La1 counts that element's sites, in the structure's order.", "The formation energy is relative to double hcp La, tetragonal In and α-Ga.", "Our list of phases has no other structure of this formula, so none was compared.", "r²SCAN can give a metal moments that are too large, or that the real one lacks, and can choose the wrong order."], "caution": "Some of these results are doubtful; see the notes after them.", "structure": {"cell": {"a": 8.611, "c": 4.674}, "sites": [["La", "3f", 0.2507, 0, 0], ["La", "3g", 0.5936, 0, 0.5], ["In", "2c", "1/3", "2/3", 0], ["Ga", "1b", 0, 0, 0.5]], "relaxed_in": "r²SCAN", "before_relaxation": {"source": "a calculated one from the Alexandria database", "space_group": "P-62m", "cell": {"a": 9.25, "c": 3.908}, "sites": [["La", "3f", 0.2687, 0, 0], ["La", "3g", 0.6103, 0, 0.5], ["In", "2c", "1/3", "2/3", 0], ["Ga", "1b", 0, 0, 0.5]]}}, "values": {"formation_energy_eV_per_atom": -0.49, "energy_above_hull_meV_per_atom": 8, "cohesive_energy_eV_per_atom": 3.96, "band_gap_eV": 0.0, "states_at_fermi_level_per_eV_per_atom": 0.79, "unenhanced_sommerfeld_coefficient_mJ_per_K2_per_mol_of_atoms": 1.86, "density_g_per_cm3": 6.27, "volume_Å3_per_atom": 33.36, "magnetic_order": "ferromagnetic", "kind_of_order_is_decided_in_this_method": false, "net_moment_μB_per_formula_unit": 3.15, "dimensions_of_bonding": 3, "is_polar": false, "nearest_neighbours_Å": {"La–Ga": 3.18, "La–In": 3.28}, "neighbours": {"La1": "2 Ga at 3.18 Å, 2 In at 3.28 Å and 8 La (2 at 3.74, 2 at 3.77 and 4 at 3.85 Å)", "La2": "1 Ga at 3.50 Å, 4 In at 3.51 Å and 6 La (2 at 3.77 and 4 at 3.85 Å)", "In": "9 La (3 at 3.28 and 6 at 3.51 Å)", "Ga": "9 La (6 at 3.18 and 3 at 3.50 Å) [tricapped trigonal prism]"}, "lowest_mixture_of_other_formulas": [{"formula": "La5In3", "space_group": "I4/mcm", "share_of_atoms": 0.37, "formation_energy_eV_per_atom": -0.547, "structure_is_by_analogy": true}, {"formula": "La3In", "space_group": "P6_3/mmc", "share_of_atoms": 0.333, "formation_energy_eV_per_atom": -0.392, "structure_is_by_analogy": true}, {"formula": "La5Ga3", "space_group": "P4/ncc", "share_of_atoms": 0.296, "formation_energy_eV_per_atom": -0.557, "structure_is_from": "the Materials Project"}], "energy_above_that_mixture_meV_per_atom": 8}, "notes_on_the_results": {"notes": ["DFT reaches this structure both by itself and after a learned potential has taken the relaxation's first steps. No distortion of lower symmetry was looked for, except any that an order of spins or orbitals brings, so the crystal may be unstable against one.", "The crystal's relaxation moved far from the starting structure.", "The La₃In in the mixture lies 6 meV per atom below a measured form, which is in space group Pm-3m (COD 1538828).", "The magnetic order is undecided, since a rougher run with opposed spins, which are slight within the atomic spheres, ended near or below parallel spins and wasn't followed up."]}, "run_times": {"relaxation_and_ground_state": ["The learned potential PET-MAD, first guess at the structure, which DFT may not use (9 atoms): 12 s on 4 vCPUs (AMD EPYC).", "r²SCAN single point, 12 runs (9 atoms): from 11 s (128 k-points, light settings) to 2.3 min (128 k-points, spin-polarised, light settings) on 4 vCPUs (AMD EPYC), summing to 11 min.", "r²SCAN single point, 5 runs (spin-polarised): from 21 s (18 atoms, 4×4×4 k-mesh, light settings) to 31 s (9 atoms, 396 k-points) on 16 vCPUs (AMD EPYC), summing to 2.2 min.", "r²SCAN relaxation, 6 runs (spin-polarised): from 24 s (9 atoms, 200 k-points, 5 steps) to 86 s (18 atoms, 100 k-points, 5 steps) on 16 vCPUs (AMD EPYC), summing to 6.0 min.", "r²SCAN relaxation (9 atoms, 63 k-points, spin-polarised, 4 steps): 72 s on 4 vCPUs (AMD EPYC).", "r²SCAN single point with band energies (9 atoms, 432 k-points, bands at 88 k-points, spin-polarised): 49 s on 16 vCPUs (AMD EPYC).", "Together these used 3.3 vCPU-hours."]}}